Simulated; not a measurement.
{"formula": "Ba2PdPtO6", "space_group": "P-3m1", "property": "electric field gradients and quadrupole couplings", "method": {"name": "r²SCAN", "program": "dft", "known_error": "In our tests on 74 crystals, 83 quadrupole couplings of various elements lay typically 10% from the measured ones, and within 25% four times in five, though small ones can be far off."}, "notes": ["The gradients are for atoms at rest. Vzz is the tensor's principal value of largest size. A coupling is the size of eQVzz/h, for the isotope's tabulated quadrupole moment Q (Stone, IAEA, INDC(NDS)-0833, 2021).", "Spin–orbit coupling is left out, which can move the gradients at and beside Pt. In our tests it moved some heavy elements' by next to nothing, and Bi's in Bi₂Se₃ by over half.", "The remaining notes are on the crystal's structure and ground state.", "In our tests on compounds of Rh, Ir, Pd, Pt or Au with oxygen or a halogen, the gap in r²SCAN was typically 30 to 50% narrower than HSE06's, which may itself be too wide."], "caution": "Some of these results are doubtful; see the notes after them.", "values": {"sites": {"Ba": {"Vzz_1e21_V_per_m2": 17.0, "asymmetry": 0.0, "isotope": "137Ba", "quadrupole_coupling_size_MHz": 96.8, "highest_NQR_line_MHz": 48.4}, "Pd": {"Vzz_1e21_V_per_m2": null}, "Pt": {"Vzz_1e21_V_per_m2": null}, "O": {"Vzz_1e21_V_per_m2": -13.5, "asymmetry": 0.16, "Vzz_axis": "at right angles to c", "isotope": "17O", "quadrupole_coupling_size_MHz": 8.37, "highest_NQR_line_MHz": 2.5}}}, "structure": {"cell": {"a": 5.691, "c": 5.366}, "sites": [["Ba", "2d", "1/3", "2/3", 0.2423], ["Pd", "1a", 0, 0, 0], ["Pt", "1b", 0, 0, 0.5], ["O", "6i", 0.1537, 0.8463, 0.7517]], "relaxed_in": "r²SCAN", "starting_structure": "a calculated one from the Alexandria database"}, "ground_state": {"method": "r²SCAN", "program": "dft", "energy_above_hull_meV_per_atom": 32, "magnetic_order": "none"}, "notes_on_the_results": {"notes": ["In 10²¹ V/m², Vzz comes out as +4.23 (asymmetry 0.00) at Pd and +0.61 (asymmetry 0.00) at Pt. That isn't given as a value, since it's what is left of large parts that cancel, on which our codes have disagreed.", "By Löwdin's projections, O's p orbital along the axis of Vzz holds 1.84 electrons, and the two across it 1.53 each on average. These counts move charge from anions to cations, so they compare only between sites with like neighbours, and to about 0.03 electron. In our tests such counts followed large changes of a gradient, but not always those of about 10%."]}, "run_times": {"this_property": ["r²SCAN single point with electric field gradients (10 atoms, 336 k-points): 8 s on 4 vCPUs (AMD EPYC).", "r²SCAN single point (10 atoms, 336 k-points): 16 s on 4 vCPUs (AMD EPYC).", "Together these used 96 vCPU-seconds."]}}